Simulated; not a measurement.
{"formula": "Rh2UO6", "space_group": "P4_2/mnm", "property": "lattice thermal conductivity", "of": {"temperature_K": 600}, "method": {"name": "the phonons' Boltzmann equation with three-phonon, four-phonon and isotope scattering, and wave-like tunnelling between branches, on forces from r²SCAN", "program": "The DFT code, phono3py 4.13 and FourPhonon 1.3, with our own scripts for the force constants", "known_error": "In our test of r²SCAN near 300 K on 44 crystals that are bonded in three dimensions, it lay typically 13% above single crystals' measured values and 50% above polycrystals', and one in ten was off by a factor of 2."}, "notes": ["The crystal is taken as perfectly ordered, and any mixing of its elements on one kind of site, as in a solid solution, would usually lower the conductivity, and greatly if their masses differ widely.", "The conductivity is a mean over directions, for the perfect lattice as it is at 0 K, whether or not that survives to this temperature.", "The force constants were fitted to the forces in 66 randomly displaced supercells, with Born charges found by perturbation theory with r²SCAN.", "The strongest bonds set the cubic forces' share, which says little of a loosely held atom.", "The carriers' medians are weighted by the heat that each mode carries, and that of the free path needn't be the product of the other two. These medians follow whichever modes still carry the heat, so more scattering can raise them.", "Branches are counted from the lowest at each wavevector.", "The phonons' mesh has 405 wavevectors, and a listed mode's share of the heat is that of all its equivalent wavevectors together. The modes nearest Γ also stand for the longer waves that the mesh misses, so their shares, and those of the lowest frequencies, depend on the mesh.", "Tunnelling between branches is in the conductivity, and is left out of the shares of the heat and of the medians.", "An element's sites are numbered in the order in which the structure lists them.", "Wavevectors q are in the reciprocal axes of the conventional cell.", "The vibrations are calculated without spin–orbit coupling, which can shift them with such heavy atoms.", "The remaining notes are on the crystal's structure and ground state.", "Where empty 5f levels set the gap, that in r²SCAN can be far narrower than a hybrid functional's, and we haven't tested it against measurement.", "With spin–orbit coupling a gap in r²SCAN is usually too narrow, so it needn't be nearer the real one than the gap without."], "values": {"conductivity_W_per_m_K": 9.7, "conductivity_by_axis_W_per_m_K": {"a": 9.3, "b": 9.3, "c": 10}, "isotopically_pure_conductivity_W_per_m_K": 9.7, "conductivity_in_100_nm_grains_W_per_m_K": 6.9, "conductivity_by_axis_within_one_100_nm_grain_W_per_m_K": {"a": 6.7, "b": 6.7, "c": 7.1}, "frequency_below_which_heat_is_carried_in_100_nm_grains_cm-1": {"50%": 89, "90%": 233}, "percent_of_heat_by_the_lowest_three_branches_in_100_nm_grains": 55, "lattice_thermal_diffusivity_mm2_per_s": 3.0, "isochoric_heat_capacity_MJ_per_m3_K": 3.24, "heat_carriers": {"median_free_path_nm": 33, "median_speed_km_per_s": 2.8, "median_lifetime_ps": 9.7, "percent_of_heat_capacity_that_carries_half_the_heat": 1.6}, "frequency_below_which_heat_is_carried_cm-1": {"50%": 74, "90%": 200}, "percent_of_heat_by_frequency_cm-1": {"0 to 50": 31, "50 to 100": 37, "100 to 150": 15, "150 to 200": 6, "200 to 250": 4, "250 to 300": 2, "over 300": 4}, "percent_of_heat_by_branch": {"1": 27, "2": 21, "3": 17, "4": 5, "5": 7, "6": 3, "7 to 54": 19}, "modes_that_carry_the_most_heat": [{"branch": 1, "at": "q = (1/9, 0, 1/5)", "equivalent_wavevectors": 8, "frequency_cm-1": 29, "speed_km_per_s": 2.8, "lifetime_ps": 74, "percent_of_heat": 3.8}, {"branch": 3, "at": "q = (1/9, 0, 1/5)", "equivalent_wavevectors": 8, "frequency_cm-1": 63, "speed_km_per_s": 5.9, "lifetime_ps": 14, "percent_of_heat": 3.2}, {"branch": 3, "at": "q = (0, 0, 1/5)", "equivalent_wavevectors": 2, "frequency_cm-1": 48, "speed_km_per_s": 6.6, "lifetime_ps": 34, "percent_of_heat": 2.7}, {"branch": 3, "at": "q = (1/9, 0, 0)", "equivalent_wavevectors": 4, "frequency_cm-1": 43, "speed_km_per_s": 5.4, "lifetime_ps": 21, "percent_of_heat": 2.5}, {"branch": 1, "at": "q = (1/9, 0, 0)", "equivalent_wavevectors": 4, "frequency_cm-1": 21, "speed_km_per_s": 2.7, "lifetime_ps": 72, "percent_of_heat": 2.1}, {"branch": 2, "at": "q = (1/9, 1/9, 1/5)", "equivalent_wavevectors": 8, "frequency_cm-1": 44, "speed_km_per_s": 3.5, "lifetime_ps": 28, "percent_of_heat": 2.1}, {"branch": 2, "at": "q = (1/9, 0, 1/5)", "equivalent_wavevectors": 8, "frequency_cm-1": 40, "speed_km_per_s": 4.0, "lifetime_ps": 18, "percent_of_heat": 2.0}, {"branch": 1, "at": "q = (2/9, 1/9, 1/5)", "equivalent_wavevectors": 16, "frequency_cm-1": 47, "speed_km_per_s": 3.1, "lifetime_ps": 19, "percent_of_heat": 1.8}], "heat_capacity_weighted_anharmonic_linewidth_percent_of_frequency": 1.7, "cubic_forces_at_classical_thermal_displacements_percent_of_harmonic": 19, "four_phonon_percent_of_heat_carrying_phonons_scattering": 7, "tunnelling_percent_of_conductivity": 5}, "structure": {"cell": {"a": 4.765, "c": 9.367}, "sites": [["Rh", "4e", 0, 0, 0.3304], ["U", "2a", 0, 0, 0], ["O", "4f", 0.3131, 0.3131, 0], ["O", "8j", 0.2985, 0.2985, 0.3322]], "relaxed_in": "r²SCAN", "starting_structure": "a calculated one from the Materials Project"}, "ground_state": {"method": "r²SCAN", "program": "dft", "energy_above_hull_meV_per_atom": 0, "magnetic_order": "none"}, "notes_on_the_results": {"notes": ["The conductivity would be 7% higher without four-phonon scattering, and unchanged in the relaxation-time approximation.", "Our own correction for the longest sound waves, which phono3py's mesh samples poorly, gives 10% of the conductivity.", "The grains' walls are taken to scatter every phonon. The conductivity in grains includes 0.47 W/(m K) of tunnelling, which was calculated again with the walls' scattering added to the modes' widths. The values by axis within one grain include tunnelling.", "Tunnelling isn't calculated again for the mean values without four-phonon scattering and with one isotope of each element, but is held at 0.46 W/(m K).", "By the fitted force constants, the lowest optical mode at Γ is 82 cm⁻¹, moving the atoms mostly perpendicular to c, with 100% of its kinetic energy on O (68% on O2 and 32% on O1); and the lowest mode of the waves that double the cell, at Z, is 48 cm⁻¹, moving the atoms mostly perpendicular to c, with 52% of its kinetic energy on U, 33% on Rh and 15% on O. A mode can be low because its atoms are heavy, so these shares needn't show which atom is held most loosely.", "A separate calculation of its harmonic spectrum, by frozen waves, found no imaginary mode at its own wavevectors."]}, "run_times": {"this_property": ["Drawing of randomly displaced supercells: 2 s on 4 vCPUs (AMD EPYC).", "r²SCAN single point, 70 runs: from 9 s (54 atoms, 12 k-points) to 71 s (90 atoms, 3×3×3 k-mesh) on 16 vCPUs (AMD EPYC), summing to 24 min.", "r²SCAN DFPT permittivity and Born charges with their ground state (18 atoms, 192 k-points, 384-point k-mesh for the field's response in a reduced basis): 2.9 min on 16 vCPUs (AMD EPYC).", "phono3py and FourPhonon, phonon Boltzmann transport with three-phonon scattering and randomly sampled four-phonon processes, after a fit of force constants to given forces (18 atoms, 405 three-phonon q-points): 9.5 min on 16 vCPUs (Intel Xeon).", "Together these used 9.8 vCPU-hours."]}}